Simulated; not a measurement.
{"formula": "Ag3SF", "space_group": "C2/m", "property": "Bader charges", "method": {"name": "r²SCAN, with Bader's analysis of the density", "program": "our DFT code", "known_error": "In our tests on over 100 crystals, our DFT code's and VASP's mean charges of an element differed by 0.01 e in the median, and by about 0.3 e at most, in perchlorates, where our DFT code's match a calculation with all the electrons."}, "notes": ["Sites are numbered by element in the order of the structure's list, and are given only where an element's atoms differ by 0.05 e or more.", "A Bader charge is not an oxidation state: in a salt it's usually smaller, and in an alloy it also counts how the atoms share the space.", "Our own script averages the atoms' charges, and gives any maximum of the density on a bond between two like atoms of a non-metal or metalloid to those atoms.", "The remaining notes are on the crystal's structure and ground state.", "r²SCAN puts Cu's and Ag's filled d levels too high, so such a compound's gap is typically 0.6 to 1.1 eV too narrow, and can close."], "values": {"mean_charges_e": {"Ag": 0.48, "S": -0.68, "F": -0.77}, "charges_of_unlike_sites_e": {"Ag1": 0.42, "Ag2": 0.53, "Ag3": 0.49}, "mean_basin_volumes_Å3": {"Ag": 18.0, "S": 19.3, "F": 12.9}}, "structure": {"cell": {"a": 15.424, "b": 4.608, "c": 5.052, "beta": 106.02}, "sites": [["Ag", "4i", 0.0563, 0, 0.3018], ["Ag", "4i", 0.2459, 0, 0.6946], ["Ag", "4i", 0.4236, 0, 0.1089], ["S", "4i", 0.3875, 0, 0.5741], ["F", "4i", 0.1509, 0, 0.9446]], "relaxed_in": "r²SCAN", "starting_structure": "a calculated one from the Alexandria database"}, "ground_state": {"method": "r²SCAN", "program": "our DFT code", "energy_above_hull_meV_per_atom": 10, "magnetic_order": "none"}, "run_times": {"this_property": ["Our DFT code, r²SCAN single point with Bader charges (10 atoms, 243 k-points): 23 s on 4 vCPUs (AMD EPYC)."]}}